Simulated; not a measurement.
{"formula": "La4InSbS9", "space_group": "P4_12_12", "property": "relaxed structure and ground state", "method": {"name": "RPBE", "program": "dft", "in_general": "The crystal is relaxed with density functional theory in a plane-wave PAW code, using RPBE, a GGA functional, with spin. DFT starts from a learned potential's guess (PET-MAD or PET-OMat) where that lies near the starting structure, and from the starting structure too where the guess goes far. A few collinear magnetic orders are tried wherever a moment survives, and the relaxation keeps the starting symmetry unless such an order lowers it. All this is at 0 K, for perfectly ordered crystals, without zero-point energy, spin–orbit coupling, a Hubbard U or long-range dispersion forces."}, "structure": {"cell": {"a": 10.569, "c": 28.709}, "sites": [["La", "8b", -0.0033, 0.2347, 0.1985], ["La", "8b", 0.0082, 0.3447, 0.0504], ["La", "8b", 0.0555, 0.7242, 0.9053], ["La", "8b", 0.0574, 0.2721, 0.9078], ["In", "8b", 0.0092, 0.7934, 0.0458], ["Sb", "8b", 0.0121, 0.129, 0.6927], ["S", "4a", 0.1765, 0.1765, 0], ["S", "4a", 0.8059, 0.8059, 0], ["S", "8b", 0.0057, 0.6007, 0.0969], ["S", "8b", -0.0088, 0.4989, 0.7151], ["S", "8b", 0.0024, 0.9781, 0.1027], ["S", "8b", 0.0158, 0.1656, 0.7886], ["S", "8b", 0.023, 0.8115, 0.7999], ["S", "8b", 0.1739, 0.7026, 0.6251], ["S", "8b", 0.1823, 0.2973, 0.1265], ["S", "8b", 0.1978, 0.8075, 0.5084]], "relaxed_in": "RPBE", "starting_structure": "a measured one from the Crystallography Open Database", "before_relaxation": {"space_group": "P4_12_12", "cell": {"a": 10.273, "c": 28.312}, "sites": [["La", "8b", 0.003, 0.2319, 0.1991], ["La", "8b", 0.0104, 0.3518, 0.0524], ["La", "8b", 0.0558, 0.729, 0.9082], ["La", "8b", 0.0597, 0.2759, 0.9116], ["In", "8b", 0.0129, 0.7966, 0.0472], ["Sb", "8b", 0.0072, 0.1386, 0.6942], ["S", "4a", 0.1834, 0.1834, 0], ["S", "4a", 0.8107, 0.8107, 0], ["S", "8b", 0.002, 0.6059, 0.0987], ["S", "8b", 0.0032, 0.4964, 0.7182], ["S", "8b", 0.0053, 0.986, 0.1022], ["S", "8b", 0.0075, 0.1763, 0.7883], ["S", "8b", 0.017, 0.8143, 0.8001], ["S", "8b", 0.1757, 0.7026, 0.6264], ["S", "8b", 0.1895, 0.2988, 0.1275], ["S", "8b", 0.194, 0.7945, 0.5035]]}}, "values": {"volume_Å3_per_atom": 26.73, "density_g_per_cm3": 4.48, "formation_energy_eV_per_atom": -1.56, "band_gap_eV": 2.34, "least_direct_gap_eV": 2.38, "magnetic_order": "none"}, "measured": ["The calculation began from the structure of COD 4117406 (Zhao et al., Journal of the American Chemical Society, 2012, doi:10.1021/ja2109008)."], "notes_on_the_results": {"notes": ["Relaxed La₄InSbS₉: space group P4_12_12, 120 atoms in the primitive cell, 26.73 Å³ per atom, 4.48 g/cm³", "Neighbours: La1 has 9 S (6 at 2.85 to 2.97 and 3 at 3.60 to 3.86 Å). La2 has 8 S (6 at 2.90 to 3.02 and 2 at 3.87 to 3.91 Å) [1 more S at 4.16 Å]. La3 has 8 S (7 at 2.91 to 3.18 and 1 at 3.89 Å). La4 has 7 S (6 at 2.88 to 3.10 and 1 at 3.63 Å) [1 more S at 4.04 Å]. In has 4 S at 2.49 to 2.55 Å [InS₄ tetrahedron, angles 104 to 114°]. Sb has 4 S at 2.47 to 2.82 Å [SbS₄, all to one side, with angles of 82 to 164°]. S1 has 4 La (2 at 2.90 and 2 at 3.10 Å). S2 has 2 In at 2.52 Å (111° apart) and 4 La (2 at 3.60 and 2 at 3.89 Å). S3 has 1 In at 2.51 Å and 3 La (1 at 2.96, 1 at 2.99 and 1 at 3.02 Å). S4 and S9 have 4 La at 2.86 to 3.06 Å. S5 has 1 In at 2.55 Å, 1 Sb at 2.82 Å and 2 La at 2.99 and 3.06 Å. S6 has 2 Sb at 2.48 and 2.78 Å and 3 La (1 at 2.95, 1 at 3.63 and 1 at 3.91 Å). S7 has 1 Sb at 2.47 Å and 3 La (1 at 2.96, 1 at 2.97 and 1 at 3.18 Å). S8 has 4 La (1 at 2.85, 2 at 2.91 and 1 at 2.92 Å). S10 has 1 In at 2.49 Å and 3 La (1 at 2.96, 1 at 2.99 and 1 at 3.78 Å). The shortest La–Sb distance is 3.85 Å and Sb–Sb 3.91 Å.", "Formation energy: −1.560 eV per atom, from double hcp La (space group P6_3/mmc), tetragonal In (space group I4/mmm), rhombohedral Sb (space group R-3m) and orthorhombic S₈ (space group Fddd).", "Magnetism: no moments survive from a start with parallel spins.", "Band gap (RPBE): 2.34 eV, indirect, from Γ to M. The least direct gap is 2.38 eV, at Γ."]}, "run_times": {"this_calculation": ["The learned potential PET-MAD, first guess at the structure, which DFT may not use (120 atoms): 14 s on 4 vCPUs (Intel Xeon).", "RPBE single point, 2 runs (120 atoms): 88 s (9 k-points, spin-polarised) and 5.0 min (16 k-points) on 16 vCPUs (Intel Xeon).", "RPBE relaxation (120 atoms, 9 k-points, 8 steps): 2.7 min on 16 vCPUs (AMD EPYC).", "RPBE single point with band energies, 3 runs (120 atoms, 9 k-points): from 2.9 min (bands at 6 k-points) to 3.2 min (bands at 12 k-points) on 16 vCPUs (AMD EPYC), summing to 9.1 min.", "Together these used 4.9 vCPU-hours."]}}